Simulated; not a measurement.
{"formula": "BaSrBiMgO6", "space_group": "F-43m", "property": "orbital make-up of the electronic states", "method": {"name": "r²SCAN, with Löwdin's projections of the states", "program": "our DFT code", "known_error": "In our tests on 61 crystals, our DFT code and VASP agreed within 0.05 eV on a centre and 1 point on a share nine times in ten, but another choice of orbitals often changes a share by 10 to 60% of itself, and typically moves a centre by 0.1 eV, or by 0.3 for an early metal's d and 0.7 for a metal's p."}, "notes": ["Our DFT code projects the states on free atoms' orbitals, made orthogonal by Löwdin's method, and our own script averages over energy, so counts and shares are approximate.", "A shell's centre is the mean energy of the middle 80% of its filled states, over all its element's atoms, and its marks are the means around their 10% and 90% points. Its count includes its share of the bonds, so a formally empty shell has one too.", "What a shell has below the lowest energy that is counted, as in the 2s bands of N, O and F, is left out, so its count can be short.", "Energies are from the Fermi level, and states are counted down to −12 eV, or −17 for Ba 5p and Bi 6s. A shell may have gaps between its marks, so its centre is a mean and needn't be a level. Weight in a distant band can pull a mark far out, and the centre too.", "Densities of states are of both spins, and are converged to about 5%, except beside narrow peaks and in dips. Those at the Fermi level are averaged over about 0.1 eV, so beside a steep edge they take in its tail.", "The rest of the states lies in shells that aren't named, such as most elements' outer s, or in no orbital, as between the atoms. Most metals' empty p shells aren't projected on, so their neighbours' counts and shares take in part of that weight.", "The empty d shells of Ba and Sr are projected on for the shares, and not for the counts.", "The d shells of Ba and Sr are wide enough to take in part of the neighbours' states, so their weight at the Fermi level can be too high.", "These states are calculated without spin–orbit coupling, which would split Ba 5p and Bi 6p.", "The remaining notes are on the crystal's structure and ground state.", "r²SCAN can give a metal moments that are too large, or that the real one lacks, and can choose the wrong order."], "caution": "The crystal's structure or ground state is in some doubt; see the notes after the results.", "structure": {"cell": {"a": 8.257}, "sites": [["Ba", "4a", 0, 0, 0], ["Sr", "4b", 0.5, 0.5, 0.5], ["Bi", "4c", 0.25, 0.25, 0.25], ["Mg", "4d", 0.75, 0.75, 0.75], ["O", "24g", 0.5012, 0.25, 0.25]], "relaxed_in": "r²SCAN", "starting_structure": "a calculated one from the Alexandria database"}, "values": {"filled_shells": {"Ba 5p": {"electrons_per_atom": 5.9, "centre_eV": -10.14, "lower_mark_eV": -10.3, "upper_mark_eV": -9.2}, "Bi 6s": {"electrons_per_atom": 0.9, "centre_eV": -8.36, "lower_mark_eV": -8.7, "upper_mark_eV": -8.2}, "Bi 6p": {"electrons_per_atom": 1.1, "centre_eV": -3.81, "lower_mark_eV": -4.6, "upper_mark_eV": -2.4}, "O 2p": {"electrons_per_atom": 5.2, "centre_eV": -1.59, "lower_mark_eV": -4.1, "upper_mark_eV": -0.4}}, "states_at_the_fermi_level_per_eV_per_atom": 0.5, "mean_states_per_eV_per_atom_in_ranges_from_the_fermi_level": {"−1.5 to 0 eV": 1.14, "−0.3 to 0 eV": 0.57, "0 to 0.3 eV": 0.32, "0 to 1.5 eV": 0.065}, "shares_at_the_fermi_level_percent": {"O 2p": 96, "Sr 4d": 1, "Ba 5d": 1, "the rest": 2}, "states_at_the_fermi_level_per_eV_per_atom_of_its_element": {"Ba 5d": 0.03, "Sr 4d": 0.044, "Bi 6s": 0.0, "Bi 6p": 0.012, "O 2p": 0.8}}, "ground_state": {"method": "r²SCAN", "program": "our DFT code", "energy_above_hull_meV_per_atom": 94, "magnetic_order": "ferromagnetic"}, "notes_on_the_results": {"notes": ["Within 1.5 eV of the Fermi level the density of states, per eV and atom and averaged over about 0.1 eV, is highest (1.39) at −0.70 eV. It stays above half of that from −2.18 to −0.23 eV, which reaches beyond those 1.5 eV. Within 1.5 eV of the Fermi level it is lowest (0.000) at +1.25 eV.", "The remaining notes are on the crystal's structure and ground state.", "The crystal's carriers and moments are those of holes in its anions' p bands. A functional without exact exchange spreads such holes too far, and so can a hybrid on the same symmetric structure. A real crystal would probably trap them, on single anions or in bonds between two, and not be a magnetic metal."]}, "run_times": {"this_property": ["Our DFT code, r²SCAN single point with density of states, 2 runs (10 atoms, 8×8×8 k-mesh, 14×14×14 k-mesh for the density of states, spin-polarised): 18 to 51 s each on 16 vCPUs.", "Of these, the runs added for the analysis of the shells (methods run: r²SCAN) used 4.8 vCPU-minutes.", "Of these, the runs added for the analysis of the Fermi level (methods run: r²SCAN) used 14 vCPU-minutes.", "A calculation may also rest on runs that weren't added for it."]}}